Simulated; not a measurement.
{"formula": "NaI", "space_group": "Fm-3m", "property": "the electronic and static permittivities, Born charges and optical vibrations at Γ", "method": {"name": "the dielectric response, starting from the crystal as relaxed in RPBE", "program": "our DFT code", "run_in": "RPBE", "as_run": ["Our DFT code calculated the response to a field and the vibrations at Γ by perturbation theory in RPBE, for the relaxed crystal."], "by_quantity": ["birefringence: RPBE, of the electrons alone, at long wavelengths; in size", "refractive index: RPBE, of the electrons alone, at long wavelengths"], "in_general": "Perturbation theory gives the electronic permittivity and, except in most magnets, the Born charges. Where it can't take the ground state's functional, another stands in. Harmonic vibrations give the ions' part. Against measurements, r²SCAN's electronic permittivity was typically 5% off (HSE06's 2%), at worst 31% high or 66% low, and the top frequency 3%. Across 120 crystals, r²SCAN's static permittivity was typically 4% off below 20, and 21% above. Our DFT code gives the electrons' response and force constants. A repeat uses VASP. Our own scripts take slopes where runs give only forces or Berry phases, impose symmetry and sum rules, find the modes, and apply Gonze and Lee's formulas."}, "notes": ["Our DFT code calculated the response to a field and the vibrations at Γ by perturbation theory in RPBE, for the relaxed crystal."], "values": {"electronic_permittivity": 3.12, "static_permittivity": 10.2, "refractive_index": 1.767, "birefringence": 0, "lowest_optical_vibration_at_Γ_in_cm⁻¹": 85, "highest_vibration_at_Γ_without_the_longitudinal_shift_in_cm⁻¹": 85, "highest_vibration_at_Γ_with_the_longitudinal_shift_in_cm⁻¹": 154}, "structure": {"cell": {"a": 6.704}, "sites": [["Na", "4a", 0, 0, 0], ["I", "4b", 0.5, 0.5, 0.5]], "relaxed_in": "RPBE", "starting_structure": "a measured one from the Crystallography Open Database"}, "notes_on_the_results": {"notes": ["Electronic permittivity ε∞, with the ions held: 3.12. Well below the gap and above the vibrations, the mean gives a refractive index of 1.767.", "Born charges in e, as means over directions: Na +1.23, I −1.23.", "Static permittivity, with the ions free and the cell held: 10.2. The ions' part comes from the vibration at 85 cm⁻¹, whose kinetic energy is 85% Na and 15% I.", "Optical vibrations at Γ, without the longitudinal shift, in cm⁻¹: 85* (×3). Those marked * are infrared-active. With the field that a long polar wave brings, the highest frequency in any direction is 154 cm⁻¹."]}, "run_times": {"this_calculation": ["Our DFT code, RPBE DFPT Γ-point phonons, permittivity and Born charges with their ground state (2 atoms, 5×5×5 k-mesh, 6×6×6 k-mesh for the field's response in a reduced basis): 11 s on 4 vCPUs (Intel Xeon)."]}}